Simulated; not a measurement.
{"formula": "NSe2", "space_group": "P1", "property": "dielectric response", "method": {"name": "r²SCAN perturbation theory for the field, and r²SCAN+rVV10 finite displacements for the vibrations, at 0 K", "program": "dft", "known_error": "In our tests against measurements, in r²SCAN, electronic permittivities of main-group and closed-shell compounds were typically 4% too high (65 crystals), and static ones under 20 were 4% off (85, mostly measured at room temperature)."}, "notes": ["In our tests on crystals that have gaps under 1.5 eV and no Pb or Bi, the electronic permittivity was up to 40% off.", "The indices and the reflectance, at normal incidence, hold well below the gap and above the vibrations, and the polarisability is by Clausius and Mossotti's relation. A single permittivity is a mean over directions, and the single index and the reflectance follow from the mean electronic permittivity. The principal indices are listed lowest first, and the birefringence is their spread.", "Tensors have x along a and y in the plane of a and b, and a Born tensor is that of the atom at its site's listed position, with a row for each direction of the field. An element's sites are numbered in the structure's order.", "The listed frequencies are harmonic, at Γ and transverse, with each degenerate set given once. Stability away from Γ wasn't calculated.", "The static permittivity is for a cell that keeps its shape, so it leaves out any part from a piezoelectric strain.", "The remaining notes are on the crystal's structure and ground state.", "The gap in r²SCAN+rVV10 is typically 20 to 30% too narrow, by our tests."], "caution": "Some of these results are doubtful; see the notes after them.", "structure": {"cell": {"a": 4.513, "b": 5.789, "c": 7.069, "alpha": 68.32, "beta": 78.97, "gamma": 90.04}, "sites": [["N", "1a", 0, 0, 0], ["N", "1a", 0.2155, 0.1086, 0.9667], ["Se", "1a", 0.3373, 0.0648, 0.4414], ["Se", "1a", 0.5075, 0.734, 0.6882], ["Se", "1a", 0.6919, 0.4179, 0.2838], ["Se", "1a", 0.8654, 0.5264, 0.5298]], "relaxed_in": "r²SCAN+rVV10", "starting_structure": "a calculated one from the Open Quantum Materials Database"}, "values": {"static_permittivity": 5.36, "electronic_permittivity": 5.18, "ionic_permittivity": 0.18, "refractive_index": 2.28, "principal_refractive_indices": [1.745, 2.14, 2.812], "birefringence": 1.067, "reflectance_below_the_gap": 0.152, "electronic_polarisability_Å3_per_formula_unit": 11.7, "static_permittivity_tensor": [[4.77, 0.12, 0.05], [0.12, 8.18, -0.04], [0.05, -0.04, 3.13]], "electronic_permittivity_tensor": [[4.58, 0.09, 0.08], [0.09, 7.91, -0.04], [0.08, -0.04, 3.05]], "born_charges_e": [{"site": "N1", "mean": -0.06, "tensor": [[-0.03, -0.03, -0.01], [-0.03, -0.12, -0.01], [-0.06, -0.03, -0.03]]}, {"site": "N2", "mean": -0.01, "tensor": [[0.02, 0.02, 0.02], [0.04, -0.02, 0.05], [0.08, 0.05, -0.04]]}, {"site": "Se1", "mean": 0.14, "tensor": [[0.21, 0.32, -0.1], [0.06, 0.14, -0.23], [0.02, -0.37, 0.05]]}, {"site": "Se2", "mean": -0.11, "tensor": [[-0.22, -0.43, 0.1], [-0.09, -0.1, -0.27], [-0.02, -0.02, -0.01]]}, {"site": "Se3", "mean": -0.09, "tensor": [[-0.23, 0.41, 0.07], [0.08, -0.01, 0.2], [-0.03, -0.01, -0.02]]}, {"site": "Se4", "mean": 0.13, "tensor": [[0.25, -0.3, -0.08], [-0.07, 0.11, 0.25], [0.02, 0.39, 0.05]]}], "infrared_active_frequencies_cm-1": [41, 52, 61, 69, 80, 97, 103, 112, 122, 133, 211, 244, 255, 279, 2391], "permittivity_that_each_adds": [0.0, 0.06, 0.0, 0.01, 0.01, 0.01, 0.03, 0.01, 0.03, 0.0, 0.0, 0.0, 0.0, 0.0, 0.0], "other_optical_frequencies_cm-1": [], "highest_polar_longitudinal_frequency_cm-1": 2392}, "ground_state": {"method": "r²SCAN+rVV10", "program": "dft", "energy_above_hull_meV_per_atom": 62, "magnetic_order": "none"}, "notes_on_the_results": {"notes": ["The least direct gap is only 1.15 eV in r²SCAN+rVV10, whose gaps are usually too narrow, so the electronic permittivity and the figures that grow with it may be too large. In our tests r²SCAN's ε∞ was 7% above measurement in GaAs, but 29% in Cu₂O, whose band edge has d states.", "Of the 0.18 that the ions add to the mean permittivity, 0.06 comes from the vibration at 52 cm⁻¹ (kinetic energy 87% Se and 13% N), 0.03 from that at 122 cm⁻¹ (82% Se and 18% N) and 0.03 from that at 103 cm⁻¹ (80% Se and 20% N). The polar vibrations' mean frequency, weighted by what each adds and taken over inverse squares, is 71 cm⁻¹.", "The lowest optical vibration's kinetic energy is 92% N, and the highest one's 100% N.", "The remaining notes are on the crystal's structure and ground state.", "The crystal's relaxation moved far from the starting structure."]}, "run_times": {"this_property": ["r²SCAN+rVV10 finite-difference Γ-point phonons with their ground state (6 atoms, 144 k-points): 3.4 min on 16 vCPUs (Intel Xeon).", "r²SCAN DFPT permittivity and Born charges with their ground state (6 atoms, 144 k-points, further k-points of its own for the field's response): 61 s on 16 vCPUs (AMD EPYC).", "Together these used 71 vCPU-minutes."]}}